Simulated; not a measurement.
{"property": "capture of carriers at a defect's level", "host": "bixbyite Y₂O₃", "formula": "Y2O3", "space_group": "Ia-3", "defect": "N on a site of O", "symbol": "N_O", "level": "(+3/+2)", "series": ["Capture at the levels of N_O in bixbyite Y₂O₃", "Capture at the (+3/+2) level of N_O in bixbyite Y₂O₃, alone and with a neighbouring defect", "Capture at the (+3/+2) level of defects on a site of O in bixbyite Y₂O₃", "Capture at the (+3/+2) level of N on an anion's site, in several hosts"], "method": "Every value is calculated by DFT, and not measured, in our plane-wave PAW DFT code. Each is under its method's name: the screened hybrid HSE06; DD-r²SCAN, which is r²SCAN with a share of 1/ε∞ = 0.267 of unscreened exact exchange; the middle-range hybrid HISS; or plain r²SCAN, whose gap is too narrow. The cell has 160 sites, on r²SCAN's lattice, with one mean-value k-point and smooth cutoffs centred on 510 eV (HSE06 and HISS) and 540 eV (DD-r²SCAN and r²SCAN). Each charge's start came from a search of many sites, shapes and spins in r²SCAN and HSE06, on an earlier build. HSE06 relaxed those starts. To find two states that a downhill path joins, one charge's structure is then given the other charge and relaxed. Each method relaxed both states at those spins, and followed each along the line through the minima, with closed shells kept unpolarised. Lower electronic states were searched for at both minima's structures, and not at the other points. The points take a looser SCF tolerance than the default, which moved a test's energy by under 0.2 meV. Where the carrier leaves its orbital on the defect, the difference of the two curves is extended as a straight line. Levels have Kumagai and Oba's correction (Phys. Rev. B 89, 195205), and count from that method's own band edges. The ions beyond the cell are added, as a second vibration that a point charge displaces, to the relaxation energies, Huang–Rhys factors, light, barriers and cross-sections. Cross-sections follow Alkauskas, Yan and Van de Walle (Phys. Rev. B 90, 075202), on each method's anharmonic curves. All take HSE06's electron–phonon coupling with the bands within 26 meV of the edge, uncorrected for the cell's charge, and a point charge's Sommerfeld factor at HSE06's harmonic mean mass. That analysis is by our own code. There is no spin–orbit coupling, dispersion term, vibrational entropy or narrowing of the gap by vibrations.", "lab_check": {"result": "This kind missed most of the marks that were set before it was compared with measurements. Only its levels passed. The figures are HSE06's, mostly for Si, Ge and GaN, and no gate oxide or silicon nitride was checked.", "levels": "Passed in HSE06 and DD-r²SCAN, and missed in the other two. 55 of 57 were found, and missed by 0.13 eV on average (10% of the gap), and by up to 0.67. DD-r²SCAN's missed by 0.13, HISS's by 0.18 and r²SCAN's by 0.28. Differences within a host missed by 0.14 eV, which is 90% of their mean size, though those over 0.2 eV had the right sign in 93% of pairs. The only three in oxides (Ga₂O₃ and ZnO) were all about 0.4 eV too shallow (34 to 71% of their depth). HSE06's gaps of GaN and AlN are 8% too narrow, and the other hybrids' 5 to 16% too wide. Oxides' gaps may be further off.", "relaxation_energies": "Missed. 20 were too large by 0.17 eV on average (53% of the measured mean), as an offset and not a factor, and the other hybrids' were larger still. In GaN about 0.07 eV of that comes from how the measured ones are defined. Changes within a host were good to 28%, and those over 0.1 eV had the right sign in 96% of pairs. Ten phonon energies were 37% too low, largely as they leave out the ions beyond the cell.", "light": "Missed. All 16 energies were too low, by 0.45 eV on average (17%; DD-r²SCAN's missed by 12% and HISS's by 11%) and by up to 1.3 in ZnO, though changes over 0.2 eV within a host all had the right sign. Ten widths in GaN were within 11% on average, but their order was unreliable.", "cross_sections": "Missed badly. 30 of 44 got a value. The 16 that release under three times their relaxation energy were off by a median factor of 10, and by up to 10⁵. The other 14 were off by a median factor of about 6,000, and by up to 10¹⁰ or more, nearly all too low, as were all 7 at attractive centres.", "barriers": "Missed. The cross-sections' own had a value for only 11, which missed by 0.02 eV on average, or as much as their size. Of the 16 classical barriers on the curves, 8 were under 0.1 eV, and the rest were 0.12 to 2.3 eV. So a high barrier or a small cross-section here doesn't show that the real capture is slow."}, "known_error": "A random sample, of 69 levels of 25 defects, was repeated in HSE06 in a cell about twice as large, at one k-point. In gaps over 2 eV the levels moved by 0.3% of the gap on average, the relaxation energies by 1.5% of their mean and the barriers by 5% of theirs. In narrower gaps those were 1.3%, 7% and 27%, the last mostly in a few cases. Cross-sections typically moved under twofold, but at worst by over 10⁵ (in Ge). By the later, fuller set of those repeats, about one in nine distances between the minima, and one in seven Huang–Rhys factors, moved by 10% or more. Searching 26 crossings in all coordinates changed their barriers by about 20% of their mean, and lowered 5 by over 0.1 eV. In a small cell, VASP's HSE06 repeated 172 sums of the two relaxation energies to 0.3% of their mean in the wider gaps, and to 0.5% in the narrower. In one more it ended in another electronic state, and was 55% higher. A barrier that rests on an extended curve is rough. Searching 61 defects again, with three times the random moves, found a lower state at 7 of their 183 stable charges (4%).", "definitions": "Q is the mass-weighted distance along the straight line from the higher charge's minimum (x = 0) to the lower's (x = 1). A charge's relaxation energy is its energy at the other's structure above its own minimum. Its phonon energy is from the cell's curvature along Q about that minimum, and its Huang–Rhys factor counts the phonons in its relaxation. A barrier on the curves is the least classical energy at which the two states meet, with the carrier at its band's edge. Tunnelling or a crossing off the line can make a real activation energy far lower, and a repulsive centre's field adds to it. Marcus's is (released − λ)²/4λ, for the mean relaxation energy λ, where the two are within twofold. A capture is inverted if it releases more than the final charge's relaxation energy. Light's energies are vertical ones, between the level and that band's edge. They're given where they lie in the gap and both charges keep the carrier on the defect, and don't show that it glows. A width is at half height, for a Gaussian. It takes one vibration along the line for all those in the cell, and so is narrower than they would give wherever soft and stiff ones both take part. A cross-section is for direct capture by many phonons alone, into one final structure, and is the coefficient over √(3kT/m), with the density-of-states mass. It leaves out capture through excited or hydrogen-like states, other vibrations, Auger capture and light, so a real one can be far larger. The carrier is taken to be in its band, though many oxides trap holes by themselves. A host's atom between the sites, with an empty site beside it, has sometimes just swung aside by about 1 Å, with its bonds whole. A small v is a vacancy.", "notes_with_values_in_HSE06_unless_they_name_another_method": ["In this host HSE06 traps a hole with no defect, about 0.13 eV from its band's edge. So a defect binds one only by as much as its level is deeper than that."], "band_gap_eV": {"HSE06": 5.66, "DD-r²SCAN": 6.82, "HISS": 6.42, "r²SCAN": 4.67}, "level_above_valence_band_eV": {"HSE06": 1.2, "DD-r²SCAN": 1.89, "HISS": 1.68, "r²SCAN": 0.45}, "distance_between_the_minima_u½Å": {"HSE06": 2.51, "DD-r²SCAN": 2.52, "HISS": 2.56, "r²SCAN": 2.4}, "longest_move_of_an_atom_Å": {"HSE06": 0.17, "DD-r²SCAN": 0.18, "HISS": 0.17, "r²SCAN": 0.18}, "part_of_each_relaxation_energy_from_ions_beyond_the_cell_eV": 0.29, "states": [{"charge": 3, "net_spin_μB": 2, "structure_in_HSE06": "One N lies between the sites, with 1 O at 1.25 Å and 3 Y at 2.44 to 2.72 Å. A 4-fold site of O is empty, 1.10 Å from the N. Of the host's other atoms, these have drawn apart: Y–O from 2.33 to 3.36 Å.", "relaxation_is_a_rough_one_from_an_extended_curve_in": "r²SCAN", "relaxation_energy_eV": {"HSE06": 1.3, "DD-r²SCAN": 1.4, "HISS": 1.45, "r²SCAN": 1.05}, "phonon_energy_meV": {"HSE06": 38, "DD-r²SCAN": 40, "HISS": 40, "r²SCAN": 36}, "Huang_Rhys_factor": {"HSE06": 30.0, "DD-r²SCAN": 32.0, "HISS": 33.0, "r²SCAN": 25.0}}, {"charge": 2, "net_spin_μB": 1, "structure_in_HSE06": "One N lies 0.94 Å from a 4-fold site of O, with 1 O at 1.37 Å and 3 Y at 2.29 to 2.58 Å. Of the host's other atoms, these have drawn apart: Y–O from 2.33 to 3.36 Å.", "relaxation_energy_eV": {"HSE06": 1.32, "DD-r²SCAN": 1.39, "HISS": 1.43, "r²SCAN": 1.18}, "phonon_energy_meV": {"HSE06": 37, "DD-r²SCAN": 38, "HISS": 38, "r²SCAN": 36}, "Huang_Rhys_factor": {"HSE06": 32.0, "DD-r²SCAN": 33.0, "HISS": 34.0, "r²SCAN": 29.0}}], "electron_capture": {"reaction": "N_O(+3) + e⁻ → N_O(+2)", "centre": "attractive", "energy_released_eV": {"HSE06": 4.46, "DD-r²SCAN": 4.93, "HISS": 4.74, "r²SCAN": 4.22}, "barrier_on_the_curves_eV": {"DD-r²SCAN": "over 2.5"}, "Marcus's_barrier_eV": {"HSE06": 1.9, "DD-r²SCAN": 2.25, "HISS": 1.89, "r²SCAN": 2.16}, "emitted_light_eV": {"HSE06": 3.14, "DD-r²SCAN": 3.54, "HISS": 3.31, "r²SCAN": 3.04}, "its_width_at_0_K_eV": {"HSE06": 0.57, "DD-r²SCAN": 0.59, "HISS": 0.59, "r²SCAN": 0.55}, "absorbed_light_that_frees_the_carrier_eV": {"DD-r²SCAN": 6.33, "HISS": 6.19}, "doubts_on_the_cross_section": "In HSE06 the capture releases over three times its relaxation energy, where one vibration gives far too little, and other routes usually take over. An attractive centre often captures much faster through its hydrogen-like states.", "direct_multiphonon_cross_section_at_300_K_cm²": {"HSE06": "under 1e-24", "DD-r²SCAN": "under 1e-24", "HISS": "under 1e-24", "r²SCAN": "under 1e-24"}, "in_HSE06": {"coupling_eV_per_u½Å": 0.016, "coupling_taken_at": "N_O(+2)", "Sommerfeld_factor_at_300_K": 28.0}}, "hole_capture": {"reaction": "N_O(+2) + h⁺ → N_O(+3)", "centre": "repulsive", "energy_released_eV": {"HSE06": 1.2, "DD-r²SCAN": 1.89, "HISS": 1.68, "r²SCAN": 0.45}, "barrier_on_the_curves_eV": {"HSE06": 0.0, "DD-r²SCAN": 0.05, "HISS": 0.01}, "Marcus's_barrier_eV": {"HSE06": 0.0, "DD-r²SCAN": 0.04, "HISS": 0.01, "r²SCAN": 0.1}, "emitted_light_eV": {"DD-r²SCAN": 0.49, "HISS": 0.23}, "absorbed_light_that_frees_the_carrier_eV": {"HSE06": 2.52, "DD-r²SCAN": 3.27, "HISS": 3.11, "r²SCAN": 1.63}, "doubts_on_the_cross_section": "A point charge overstates the repulsion of so heavy or weakly screened a carrier.", "direct_multiphonon_cross_section_at_300_K_cm²": {"HSE06": 2.9e-22, "DD-r²SCAN": 1.1e-22, "HISS": 2.6e-22, "r²SCAN": 7.6e-24}, "its_range_among_the_hybrids_in_decades": 0.4, "in_HSE06": {"coupling_eV_per_u½Å": 0.0061, "coupling_taken_at": "N_O(+3)", "Sommerfeld_factor_at_300_K": 2.9e-07, "coefficient_at_300_K_cm³_per_s": 2e-15, "cross_section_cm²": {"150 K": 3.7e-24, "450 K": 2.1e-21}, "its_activation_energy_near_300_K_eV": 0.14}}, "agreement_between_methods": {"the_level_lies": {"in the gap's lower half": "HSE06, DD-r²SCAN, HISS and r²SCAN"}, "the_lower_barrier_on_the_curves_is": {"the hole's": "HSE06, DD-r²SCAN, HISS and r²SCAN"}, "the_electron's_capture_is": {"inverted": "HSE06, DD-r²SCAN, HISS and r²SCAN"}, "the_hole's_capture_is": {"not inverted": "HSE06 and r²SCAN", "inverted": "DD-r²SCAN and HISS"}, "range_of_λ_among_the_hybrids_as_percent_of_its_mean": 10}, "atoms_in_HSE06": {"orbital_that_takes_the_carrier": "By Löwdin's projections at x = 0.5 and one k-point, which can make like atoms differ, it has 54% on N1 (mostly p), 20% on O1 (mostly p) and 9% on Y1 (mostly d), and 1% on the half of the atoms that is furthest from the defect.", "bonds_and_near_distances_that_change_most_Å_from_+3_to_+2": ["Y1–N1 2.443 → 2.294", "Y3–N1 2.717 → 2.577", "Y2–N1 2.686 → 2.554", "N1–O1 1.251 → 1.370", "Y1–O1 2.383 → 2.275", "Y5–O1 2.651 → 2.577"], "columns": "atom | place at x = 0, in Å from the defect's middle | move to x = 1, in Å | moments at x = 0 and 1, in μB | Bader charges likewise", "nearest_atoms": ["N1 | 0.35 0.39 0.19 | -0.09 -0.11 -0.10 | 1.13 0.60 | -0.16 -0.65", "O1 | 1.19 1.31 0.08 | -0.01 -0.01 -0.02 | 0.55 0.25 | -0.73 -0.90", "Y1 | 0.70 0.78 -2.20 | -0.01 -0.01 0.09 | 0.07 0.02 | 2.17 2.15", "Y2 | 0.77 -2.01 1.33 | -0.01 0.09 -0.03 | 0.04 0.04 | 2.22 2.23", "Y3 | -2.11 0.52 1.34 | 0.10 -0.03 -0.04 | 0.04 0.04 | 2.22 2.23", "Y4 | -1.71 -2.00 -1.55 | 0.03 0.04 0.00 | 0.01 0.00 | 2.21 2.21", "O2 | -3.06 -0.78 -0.26 | -0.02 -0.02 -0.01 | 0.00 0.00 | -1.50 -1.50", "O3 | -0.79 -3.14 0.13 | 0.00 0.01 0.00 | 0.00 0.00 | -1.49 -1.50", "O4 | -0.70 -0.81 2.60 | 0.01 -0.03 0.09 | 0.03 0.00 | -1.48 -1.49", "O5 | -0.82 -0.52 -3.00 | -0.01 0.00 -0.04 | 0.01 0.00 | -1.48 -1.49", "O6 | -0.81 2.09 2.28 | -0.02 -0.01 0.04 | 0.01 0.00 | -1.47 -1.47", "O7 | 2.20 -0.54 2.28 | 0.02 0.01 0.04 | 0.01 0.00 | -1.47 -1.47", "Y5 | 3.50 1.03 1.34 | -0.08 0.02 -0.04 | 0.02 0.01 | 2.23 2.24"]}, "curves_in_HSE06": {"columns": "x | Q in u½Å | the cell's energy in eV above its own minimum, of N_O(+3) | of N_O(+2). Brackets mark a point that the curve leaves out, as one charge's electrons are changing their state there or before it, and a dash one that wasn't obtained.", "points": ["-1.46 | -3.67 | 2.609 | 6.304", "-1.09 | -2.73 | 1.409 | 4.525", "-0.72 | -1.82 | 0.609 | 3.077", "-0.36 | -0.91 | 0.148 | 1.913", "0.00 | 0.00 | 0.000 | 1.027", "0.25 | 0.63 | 0.068 | 0.576", "0.50 | 1.26 | 0.265 | 0.255", "0.75 | 1.88 | 0.582 | 0.064", "1.00 | 2.51 | 1.003 | 0.000", "1.37 | 3.44 | (1.740) | 0.138", "1.77 | 4.45 | (2.312) | 0.597", "2.19 | 5.50 | – | 1.393", "2.63 | 6.61 | – | 2.580"]}, "host_crystal": {"primitive_cell_Å": ["5.3045 5.3045 5.3045", "5.3045 -5.3045 -5.3045", "-5.3045 5.3045 -5.3045"], "supercell_matrix": [[-1, 1, 0], [0, -1, 1], [1, 2, 1]], "nearest_image_Å": 15, "means_over_directions_in_r²SCAN": {"optical_permittivity": 3.75, "static_permittivity": 12.8, "mean_longitudinal_optical_phonon_meV": 74}, "masses_of_one_band_and_valley_in_HSE06": {"electron": {"density_of_states": 0.52, "harmonic_mean": 0.52}, "hole": {"density_of_states": 2.9, "harmonic_mean": 2.5}}}, "notes_on_the_results": {"notes_with_values_in_HSE06_unless_they_name_another_method": ["In N_O(+3), N has left its site.", "N_O(+3) is never the lowest charge (a negative U), by at least 0.08 eV: +4 and +2 are equal at 1.28 eV from the valence band's edge."]}, "run_times": ["HSE06 relaxation and search for lower electronic states in our DFT code, 3 runs (160 atoms): 28 to 40 s each on one H100.", "HSE06 in our DFT code: both charges' relaxations, the points of both curves, and the searches for lower electronic states (160 atoms): 324 s on one H100.", "HSE06 relaxation of the perfect supercell, and band edges in the primitive cell, in our DFT code (160 atoms): 20 s on one H200.", "HSE06 electron–phonon couplings with the band edges in our DFT code (160 atoms): 377 s on one H100.", "DD-r²SCAN in our DFT code: both charges' relaxations, the points of both curves, and the searches for lower electronic states (160 atoms): 426 s on one H100.", "DD-r²SCAN relaxation of the perfect supercell, and band edges in the primitive cell, in our DFT code (160 atoms): 20 s on one H200.", "HISS in our DFT code: both charges' relaxations, the points of both curves, and the searches for lower electronic states (160 atoms): 372 s on one H100.", "HISS relaxation of the perfect supercell, and band edges in the primitive cell, in our DFT code (160 atoms): 37 s on one H200.", "r²SCAN in our DFT code: both charges' relaxations, the points of both curves, and the searches for lower electronic states (160 atoms): 1,947 s on 32 vCPUs (AMD EPYC 9755).", "r²SCAN relaxation of the perfect supercell, and band edges in the primitive cell, in our DFT code (160 atoms): 18 s on 32 vCPUs (AMD EPYC)."]}